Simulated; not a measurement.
{"formula": "Ti3OsSe8", "space_group": "C2/m", "property": "magnetic ground state among collinear orders", "method": {"name": "r²SCAN+rVV10", "program": "dft", "known_error": "On metals with no moment on V to Ni or in an f shell in our tests, it told rightly whether a magnet has a net moment or is an antiferromagnet in 4 of 7, gave moments to 7 of 18 that have no magnetic order, and made weak magnets' moments several times too large. Its competing phases and elements may have used any of our builds. Put on one zero, their energies agreed within 0.13 meV per atom in nine of ten, but about one magnetic run in fifty ended in another state."}, "notes": ["The moments are spins alone, and a site's is that within a sphere whose radius is about 0.4 of its atom's shortest bond.", "A label such as Se2 counts that element's sites, in the structure's order.", "r²SCAN+rVV10 can give a metal moments that are too large, or that the real one lacks, and can choose the wrong order."], "caution": "Some of these results are doubtful; see the notes after them.", "values": {"magnetic_order": "antiferromagnetic", "kind_of_order_is_decided_in_this_method": true, "net_moment_μB_per_formula_unit": 0.0, "site_moments_μB": {"Os": [0.74, -0.74], "Se2": [0.04, -0.04], "Se3": [0.05, -0.05]}, "list_of_orders": [{"order": "the ground state's order (spins opposed in none of the Os–Os pairs at 6.93 Å and all at 7.08 Å)", "energy_meV_per_magnetic_atom": -8.7}, {"order": "parallel spins", "energy_meV_per_magnetic_atom": 0}, {"order": "spins opposed in 2/3 of the Os–Os pairs at 6.93 Å and none at 7.08 Å (0.5 μB on Os)", "energy_meV_per_magnetic_atom": 9.7}, {"order": "spins opposed in 2/3 of the Os–Os pairs at 6.93 Å and all at 7.08 Å (0.5 μB on Os)", "energy_meV_per_magnetic_atom": 13.1}]}, "structure": {"cell": {"a": 12.014, "b": 6.928, "c": 8.613, "beta": 134.24}, "sites": [["Ti", "2a", 0, 0, 0], ["Ti", "4e", 0.25, 0.25, 0], ["Os", "2b", 0, 0.5, 0], ["Se", "4i", 0.0404, 0, 0.7477], ["Se", "4i", 0.4614, 0, 0.2532], ["Se", "8j", 0.209, 0.2521, 0.2525]], "relaxed_in": "r²SCAN+rVV10", "starting_structure": "a calculated one, made by putting other elements into a structure from the Materials Project or the Crystallography Open Database and relaxing it with the learned potential PET-OMat"}, "ground_state": {"method": "r²SCAN+rVV10", "program": "dft", "energy_above_hull_meV_per_atom": 81}, "notes_on_the_results": {"notes": ["By their coarse meshes of k-points, the list's energies can be several meV off.", "Spins are parallel out to 6.93 Å, and opposed in all of the Os–Os pairs at 7.08 Å and in all at 8.61 Å. The spins form alternating (001) layers, 6.2 Å apart. With its spins parallel, the net moment is 1.34 μB per formula unit, which counts the spin outside the spheres too.", "This is the lowest state found from ten collinear starts. The list's distances and energies, per Os, are from rougher runs with fewer k-points, on the structure relaxed from parallel spins. With the two compared states relaxed and with the full k-points, this state lies 7.7 meV per Os below parallel spins. The list leaves out further states, from +24 up.", "Its bands and formation energy have no values with spin–orbit coupling, since the run with it ended with other moments than the run without, which may or may not be the coupling's doing.", "The sizes of their spin moments in μB with the coupling, and in brackets without it, are: Os 0.00 (0.60).", "The ground state leaves out spin–orbit coupling, which is strong on Os, and can change or remove the moments, and with them the order and any gap."]}}